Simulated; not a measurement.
{"formula": "SrRuO3", "space_group": "I4/mcm", "property": "vacancy", "of": {"defect": "O vacancy", "site": ["O", "4a", 0, 0, 0.25], "charge": 0}, "method": {"name": "r²SCAN supercell, relaxed in a fixed cell", "program": "dft", "known_error": "In 25 pure metals the vacancy's energy was 0.3 eV from the measured one on average and up to 1.1 eV off, and O's in twelve oxides 0.8 eV and up to 1.9; no alloy or metallic compound was checked, and of magnetic compounds only two oxides, whose O vacancies were 0.3 and 0.9 eV too high."}, "notes": ["It is in a ferromagnetic supercell of 60 atoms that repeats every 9.6 Å.", "In the compound the chemical potential of O is at most its element's, and wherever it is lower, the vacancy costs less by as much.", "An element's sites are numbered in the order in which the structure lists them.", "The remaining notes are on the crystal's structure and ground state.", "A real form can lie above another if it is made at high pressure or temperature. DFT can also misrank two forms, as r²SCAN puts rutile above anatase, and hcp Co above bcc.", "Without a U, r²SCAN can turn an insulating oxide or halide with moments into a metal.", "r²SCAN can give a metal moments that are too large, or that the real one lacks, and can choose the wrong order."], "caution": "The crystal's structure or ground state is in some doubt; see the notes after the results.", "structure": {"cell": {"a": 5.519, "c": 7.965}, "sites": [["Sr", "4b", 0, 0.5, 0.25], ["Ru", "4c", 0, 0, 0], ["O", "4a", 0, 0, 0.25], ["O", "8h", 0.2059, 0.7059, 0]], "relaxed_in": "r²SCAN", "starting_structure": "a calculated one from the Materials Project"}, "values": {"formation_energy_with_its_atom_put_in_its_element_eV": 3.67, "the_same_with_no_atom_moved_eV": 4.25, "element_as": "O₂ molecules", "change_of_net_moment_muB": 1.9}, "ground_state": {"method": "r²SCAN", "program": "dft", "energy_above_hull_meV_per_atom": 6, "magnetic_order": "ferromagnetic"}, "notes_on_the_results": {"notes": ["Of the sites that DFT relaxed, the cheapest is O1.", "Relaxing moves the nearest atoms: 2 Ru by 0.21 Å inwards on average. The distances that shorten by 0.4 Å or more, to under 3.6 Å, are 1 Ru–Ru from 3.98 to 3.56 Å, 1 O–O from 3.90 to 3.44 Å and 1 O–O from 4.04 to 3.58 Å.", "The vacancy is set against the supercell relaxed without it, which lies 0.08 eV under the undistorted crystal. A learned potential (PET-OMat) finds the crystal itself ready to distort, as DFT does, so DFT started from the undistorted crystal. Other minima weren't looked for, and one may be lower. Also relaxed: O2, 0.26 eV higher (its largest move is O's 0.27 Å). That comparison is only on the relaxation's coarser k-points.", "The remaining notes are on the crystal's structure and ground state.", "The crystal lies 6 meV per atom above another structure of this formula, one from the Materials Project in space group Pnma.", "The Ru ions lie on a symmetry axis and, by a rough count from the net moment, may have their d level partly filled, and no run started from a Jahn–Teller distortion that alternates from ion to ion. So r²SCAN could have missed a gap that needs such a distortion, or an order of the orbitals or charges.", "The ground state leaves out spin–orbit coupling, which is strong on Ru, and can change or remove the moments, and with them the order and any gap."]}, "run_times": {"this_property": ["The learned potential PET-OMat, relaxations of a supercell with a vacancy (59 atoms, 2 defect positions): 77 s on 16 vCPUs (Intel Xeon).", "r²SCAN relaxation in a fixed cell, 3 runs (3×3×3 k-mesh, spin-polarised): from 2.8 min (60 atoms, 5 steps) to 3.9 min (59 atoms, 10 steps) on 16 vCPUs (AMD EPYC), summing to 10 min.", "r²SCAN single point, 4 runs (spin-polarised): from 33 s (10 atoms, 1,296 k-points) to 11 min (59 atoms, 216 k-points) on 16 vCPUs (AMD EPYC), summing to 23 min.", "r²SCAN single point (10 atoms, 162 k-points, spin-polarised): 21 s on 4 vCPUs (AMD EPYC).", "Together these used 9.2 vCPU-hours.", "Its runs, timed or not, include those on the perfect crystal, but not any shared ones behind its element's energy."]}}